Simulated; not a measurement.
{"formula": "Sr2MgAg3Ge4", "space_group": "P-4m2", "property": "Bader charges", "method": {"name": "r²SCAN, with Bader's analysis of the density", "program": "our DFT code", "known_error": "In our tests on over 100 crystals, our DFT code's and VASP's mean charges of an element differed by 0.01 e in the median, and by about 0.3 e at most, in perchlorates, where our DFT code's match a calculation with all the electrons."}, "notes": ["Sites are numbered by element in the order of the structure's list, and are given only where an element's atoms differ by 0.05 e or more.", "A Bader charge is not an oxidation state: in a salt it's usually smaller, and in an alloy it also counts how the atoms share the space.", "Our own script averages the atoms' charges, and gives any maximum of the density on a bond between two like atoms of a non-metal or metalloid to those atoms.", "Electrons between the atoms, as in an electride, count as an atom's unless the density has a maximum there."], "structure": {"cell": {"a": 4.401, "c": 11.402}, "sites": [["Sr", "2g", 0, 0.5, 0.2532], ["Mg", "1a", 0, 0, 0], ["Ag", "1b", 0.5, 0.5, 0], ["Ag", "2g", 0, 0.5, 0.634], ["Ge", "1c", 0.5, 0.5, 0.5], ["Ge", "1d", 0, 0, 0.5], ["Ge", "2g", 0, 0.5, 0.8603]], "relaxed_in": "r²SCAN", "starting_structure": "a calculated one from the Alexandria database"}, "values": {"mean_charges_e": {"Sr": 1.41, "Mg": 1.53, "Ag": -0.51, "Ge": -0.71}, "charges_of_unlike_sites_e": {"Ag1": -0.55, "Ag2": -0.48, "Ge1": -0.21, "Ge2": -0.2, "Ge3": -1.22}, "mean_basin_volumes_Å3": {"Sr": 19.6, "Mg": 6.9, "Ag": 23.4, "Ge": 26.2}}, "ground_state": {"method": "r²SCAN", "program": "our DFT code", "energy_above_hull_meV_per_atom": 81, "magnetic_order": "none"}, "run_times": {"this_property": ["Our DFT code, r²SCAN single point with Bader charges (10 atoms, 384 k-points): 35 s on 4 vCPUs (AMD EPYC)."]}}